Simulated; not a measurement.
{"formula": "CuAu3F9", "space_group": "C222_1", "property": "magnetic ground state among collinear orders", "method": {"name": "r²SCAN", "program": "dft", "known_error": "On insulators without a U in our tests, it told rightly whether a magnet has a net moment or is an antiferromagnet in 124 of 135, missed measured ordered moments by 0.4 μB on average, and gave an order to 9 of 22 that really have none. Its competing phases and elements may have used any of our builds. Put on one zero, their energies agreed within 0.13 meV per atom in nine of ten, but about one magnetic run in fifty ended in another state."}, "notes": ["The moments are spins alone, and a site's is that within a sphere whose radius is about 0.4 of its atom's shortest bond.", "A label such as F5 counts that element's sites, in the structure's order.", "The values with spin–orbit coupling rest on a further run, with no atom moved and the spins started along c. All the others leave it out."], "caution": "Some of these results are doubtful; see the notes after them.", "values": {"magnetic_order": "ferromagnetic", "kind_of_order_is_decided_in_this_method": false, "net_moment_μB_per_formula_unit": 1.0, "magnetisation_T": 0.061, "site_moments_μB": {"Cu": 0.77, "F5": 0.06}, "with_spin_orbit": {"sizes_of_spin_moments_μB": {"Cu": 0.76}, "net_spin_moment_μB_per_formula_unit": 0.99}, "without_it_on_the_same_k_points": {"sizes_of_spin_moments_μB": {"Cu": 0.77}, "net_spin_moment_μB_per_formula_unit": 1.0}, "list_of_orders": [{"order": "spins opposed in all of the Cu–Cu pairs at 5.62 Å, all at 5.76 Å and all at 7.01 Å", "energy_meV_per_magnetic_atom": 0.0}, {"order": "parallel spins", "energy_meV_per_magnetic_atom": 0}, {"order": "spins opposed in all of the Cu–Cu pairs at 5.62 Å, none at 5.76 Å and half at 7.01 Å", "energy_meV_per_magnetic_atom": 0.4}, {"order": "spins opposed in none of the Cu–Cu pairs at 5.62 Å, all at 5.76 Å and half at 7.01 Å", "energy_meV_per_magnetic_atom": 0.5}]}, "structure": {"cell": {"a": 9.136, "b": 12.258, "c": 6.788}, "sites": [["Cu", "4a", 0.2452, 0, 0], ["Au", "4a", 0.7507, 0, 0], ["Au", "8c", 0.0075, 0.2527, 0.5586], ["F", "4b", 0, 0.2811, 0.25], ["F", "8c", 0.0588, 0.1035, -0.0041], ["F", "8c", 0.0797, 0.4028, 0.5829], ["F", "8c", 0.2432, 0.1429, 0.3841], ["F", "8c", 0.2453, 0.4297, 0.2546]], "relaxed_in": "r²SCAN", "starting_structure": "a calculated one from the Alexandria database"}, "ground_state": {"method": "r²SCAN", "program": "dft", "energy_above_hull_meV_per_atom": 65}, "notes_on_the_results": {"notes": ["By their coarse meshes of k-points, the list's energies can be several meV off.", "The lowest orders that were compared lie within 1 meV per magnetic atom of each other, so in this method the crystal would order only below about 10 K, if at all, unless other pairs of spins couple more strongly.", "The magnetic order is undecided, since the lowest states are too close to rank with confidence. One of them has opposed spins and no net moment, and the values are for another.", "This is the lowest state found from eight collinear starts. The list's distances and energies, per Cu, are from rougher runs with fewer k-points, on the structure relaxed from parallel spins. With the full k-points, and relaxed only where that promised a gain, the best other state lies within 0.1 meV per Cu of it. In the rougher runs, an opposed order at +0.8 meV per Cu has a gap in r²SCAN that is 0.12 eV wider than parallel spins'. The list leaves out further states, from +0.8 up.", "Without a U, the gap in r²SCAN of a compound with moments on an open d shell can be several times too narrow."]}}